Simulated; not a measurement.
{"property": "binding energies and charge levels of a defect pair", "host": "crystalline InGaZnO₄, with Ga and Zn ordered in rows", "formula": "InGaZnO4", "space_group": "P2/m", "defect": "F on a site of O next to an interstitial F", "symbol": "F_O–F_i", "method": "The defects' values and the gaps are calculated by DFT, and not measured. The main ones are the hybrid HSE06's, with PBE0's and r²SCAN's beside them where those were obtained. The program is the DFT code, a plane-wave PAW code, at 420 eV, with one mean-value k-point in each supercell. In every functional the cell is held at r²SCAN's lattice, and the host's sites and the distances between them are r²SCAN's. At each charge r²SCAN relaxed many starts in the small cell (sites, bonds made or broken, spins and random moves), and the best of those in the main cell. HSE06 then relaxed the best few at the charges that might be stable, with further starts where a carrier might settle on one atom. PBE0, whose gap is wider, relaxed HSE06's lowest states again. Charged cells have Kumagai and Oba's correction (Phys. Rev. B 89, 195205), by our own code, with the static permittivity. Band edges are the perfect crystal's in the same functional, a hybrid's from a coarse mesh plus r²SCAN's change to a fine one, and they aren't shifted to the measured gap. As a check of the size, r²SCAN's lowest structures were relaxed again in the large cell. There is no spin–orbit coupling, dispersion term or vibrational energy. Each run's spin is collinear and fixed. Open shells with no net spin were tried only on dangling bonds in a covalent crystal, or where some moments had turned over by themselves. Holes on separate anions were mostly tried only with parallel spins, so their net spin is undecided.", "known_error": "Against 60 measured levels of pairs, most of them in Si and none a deep one in an oxide, this method's HSE06 missed by 0.09 eV on average and by at most 0.42, so close levels or spins may be in the wrong order, and 14 of the 60 came out metastable or at or beyond a band's edge. Against 18 measured binding energies HSE06 missed by 0.21 eV on average and by at most 0.74, nearly always binding too strongly. Other functionals' values weren't checked against measurements. Levels in wide-gap oxides and nitrides are probably less sure, since they move with the share of exact exchange. The large cell moved about 95% of r²SCAN's levels and bindings by 0.09 eV or less, though it tends to move a layered host's further. Searching 61 defects again, with three times the random moves, found a lower state in HSE06 for 5 of them, by 0.2 to 0.5 eV, and at 7 of 183 stable charges.", "definitions": "The two parts are nearest neighbours of their kinds of site, and an interstitial lies beside its partner or on an atom beside it. A binding energy is the separate parts' energy less the pair's, so it's positive where they attract. At a fixed charge the parts share it in the cheapest way that their counted states allow, which may leave a hole (h⁺) or an electron (e⁻) to the crystal. At a given Fermi level each has its own stable charge, and electrons come and go at that level. A neutral defect is the lowest of its neutral state and its charged ones with their carriers given to the crystal, at the band's edge or self-trapped. Each charge has the lowest sites, shape and spin that were found for it, so a level may join states on unlike sites. Levels are thermodynamic. Stable charges, structures and unlabelled values are HSE06's. A level at or just beyond an edge is of a localised state, and may lie inside the real gap, above all where HSE06's is too narrow. Another functional's values are for the same charges, from its own valence band, and may lie outside its own gap. They're left out where no such state was obtained in it, or its lowest isn't counted. A state isn't counted if a carrier has over 30% of its weight spread on the far half of the atoms, so shallow, hydrogen-like levels are missing, and such a donor or acceptor shows as charged across the gap. Nor is one in which the host breaks down at an extreme charge, by joining its anions with more holes than the parts bring or by further atoms leaving their sites, though most that have a milder charge's shape do count, as do most pairs with v_O at +2. Such states weren't searched in full. A state's energy is its cell's less the perfect cell's, with its electrons exchanged at the valence band's top and no reservoir for its atoms. Its nearest atoms are in Å from its middle. An atom's moment is the spin in its share of the cell, which can be a neighbour's dangling bond's. A small v is a vacancy.", "notes_with_values_in_HSE06_unless_they_name_another_method": ["Some of these results are doubtful; see the notes after them."], "band_gap_eV": {"HSE06": 2.98, "PBE0": 3.68, "r2SCAN": 1.78}, "binding_energies": {"at_fixed_charge": [{"reaction": "F_O(+1) + F_i(+1) → F_O–F_i(+2)", "binding_eV": {"HSE06": 0.12, "PBE0": 0.12}}, {"reaction": "F_O(+1) + F_i(0) → F_O–F_i(+1)", "binding_eV": {"HSE06": 0.45, "PBE0": 0.45, "r2SCAN": 0.55}}, {"reaction": "F_O(+1) + F_i(-1) → F_O–F_i(0)", "binding_eV": {"HSE06": 0.88, "PBE0": 0.88, "r2SCAN": 0.89, "r2SCAN_in_the_large_cell": 0.92}}], "by_fermi_level_in_HSE06": [{"fermi_level": "the valence band's top", "reaction": "F_O(+1) + F_i(+2) + e⁻ → F_O–F_i(+2)", "binding_eV": {"HSE06": 0.08}}, {"fermi_level": "mid-gap", "reaction": "F_O(+1) + F_i(-1) → F_O–F_i(0)", "binding_eV": {"HSE06": 0.88}}, {"fermi_level": "the conduction band's bottom", "reaction": "F_O(+1) + F_i(-1) → F_O–F_i(0)", "binding_eV": {"HSE06": 0.88}}], "between_neutral_defects_in_HSE06": {"binding_eV": {"HSE06": 2.96}, "with_their_carriers_in_the_crystal": ["F_O(+1)"]}}, "stable_charges_in_HSE06": [2, 1, 0], "charge_transition_levels": [{"transition": "(+2/+1)", "above_valence_band_eV": {"HSE06": 0.09, "PBE0": 0.47}, "below_conduction_band_in_HSE06_eV": 2.9}, {"transition": "(+1/0)", "above_valence_band_eV": {"HSE06": 0.48, "PBE0": 0.86, "r2SCAN": -0.13}, "below_conduction_band_in_HSE06_eV": 2.51}], "parts_alone": {"F_O": {"stable_charges_in_HSE06": [1], "charge_transition_levels": []}, "F_i": {"stable_charges_in_HSE06": [2, 1, 0, -1], "charge_transition_levels": [{"transition": "(+2/+1)", "above_valence_band_eV": {"HSE06": 0.04, "PBE0": 0.41, "r2SCAN": -0.39}, "below_conduction_band_in_HSE06_eV": 2.95}, {"transition": "(+1/0)", "above_valence_band_eV": {"HSE06": 0.42, "PBE0": 0.8, "r2SCAN": -0.15}, "below_conduction_band_in_HSE06_eV": 2.56}, {"transition": "(0/-1)", "above_valence_band_eV": {"HSE06": 0.9, "PBE0": 1.29, "r2SCAN": 0.2, "r2SCAN_in_the_large_cell": 0.2}, "below_conduction_band_in_HSE06_eV": 2.08}]}}, "states": [{"method": "HSE06", "charge": 2, "stable_for_fermi_levels_eV": [0.0, 0.09], "net_spin_μB": 2, "structure": "One F lies between the sites, with 1 Ga at 1.89 Å, 2 Zn at 2.00 to 2.04 Å, 1 F at 2.29 Å and 2 O at 2.35 to 2.38 Å. One F lies 0.38 Å from a 4-fold site of O, with 1 Ga at 1.83 Å, 2 Zn at 2.26 to 2.27 Å and 1 F at 2.29 Å. Those two atoms are 2.29 Å apart. Its largest moments, in μB, are 0.77 on O, 0.49 on O, 0.44 on O and 0.14 on O.", "energy_eV": {"HSE06": -1049.005}, "of_which_Kumagai_Oba_correction_eV": 0.582, "nearest_atoms": ["F 1.00 0.55 -0.03", "F -1.00 -0.55 0.03", "Ga -2.58 -1.47 0.08", "Ga 2.51 1.69 0.00", "Zn 1.08 -1.44 0.09", "Zn -0.68 1.69 0.09", "O 2.96 -0.67 -0.43", "O 0.97 2.91 -0.36", "O -2.35 -1.33 -2.03", "O -2.48 -1.42 2.00", "Ga -0.81 -0.45 -2.57", "O 2.57 1.54 1.92", "O 2.60 1.53 -2.03", "O 0.99 -1.35 2.06", "O 0.75 -1.39 -2.11", "O -0.69 1.56 2.06", "O -0.83 1.37 -2.10", "In -0.73 -0.40 3.01", "O 4.25 -1.33 -2.25", "O 0.98 4.41 -2.37"]}, {"method": "HSE06", "charge": 1, "stable_for_fermi_levels_eV": [0.09, 0.48], "net_spin_μB": 1, "structure": "One F lies between the sites, with 1 Ga at 1.90 Å, 2 Zn at 1.95 to 2.07 Å, 1 F at 2.28 Å and 2 O at 2.33 Å. One F lies 0.39 Å from a 4-fold site of O, with 1 Ga at 1.83 Å, 2 Zn at 2.22 to 2.34 Å and 1 F at 2.28 Å. Those two atoms are 2.28 Å apart. Its largest moments, in μB, are 0.49 on O and 0.45 on O.", "energy_eV": {"HSE06": -1048.919}, "of_which_Kumagai_Oba_correction_eV": 0.165, "nearest_atoms": ["F 0.94 0.64 -0.03", "F -0.94 -0.64 0.03", "Ga -2.54 -1.53 0.10", "Ga 2.71 1.33 0.03", "Zn -0.70 1.69 0.11", "Zn 1.14 -1.42 0.13", "O 2.93 -0.56 -0.17", "O 0.92 2.93 -0.43", "O -2.28 -1.37 -2.04", "Ga -0.74 -0.49 -2.56", "O -2.43 -1.46 2.02", "O 2.62 1.50 1.95", "O 2.66 1.45 -2.02", "O -0.65 1.52 2.07", "O -0.81 1.33 -2.11", "O 0.83 -1.41 -2.10", "O 1.00 -1.39 2.10", "Zn 0.94 2.33 -2.47", "In -0.69 -0.44 3.05", "O 1.01 4.33 -2.24"], "next_state_found": {"method": "HSE06", "higher_by_eV": {"HSE06": 0.16}, "net_spin_μB": 1, "structure": "One F lies 0.39 Å from a 4-fold site of O, with 2 Ga at 1.84 to 2.14 Å and 1 F at 2.25 Å. One F lies between the sites, with 1 Ga at 1.87 Å, 2 Zn at 2.02 to 2.05 Å, 1 F at 2.25 Å and 2 O at 2.35 to 2.36 Å. Those two atoms are 2.25 Å apart. Its largest moments, in μB, are 0.55 on O and 0.39 on O."}}, {"method": "HSE06", "charge": 0, "stable_for_fermi_levels_eV": [0.48, 2.98], "net_spin_μB": 0, "structure": "One F lies 0.76 Å from a 4-fold site of O, with 2 Ga at 1.82 to 1.99 Å and 1 F at 2.24 Å. One F lies between the sites, with 1 Ga at 1.90 Å, 2 Zn at 1.95 to 2.16 Å, 1 F at 2.24 Å and 2 O at 2.36 to 2.37 Å. Those two atoms are 2.24 Å apart.", "energy_eV": {"HSE06": -1048.443}, "of_which_Kumagai_Oba_correction_eV": 0, "nearest_atoms": ["F -0.32 -1.07 -0.09", "F 0.32 1.07 0.09", "Ga 0.24 -2.80 -0.18", "Ga -1.49 0.54 -0.13", "Zn 2.19 0.60 -0.21", "Zn 0.30 3.21 -0.16", "O -1.60 2.42 0.09", "O 2.19 2.52 0.23", "O 0.26 -2.49 1.95", "O 0.31 -2.55 -2.07", "O -1.39 0.38 1.98", "Zn 0.31 -0.54 2.42", "O -1.39 0.43 -2.06", "O 2.04 0.43 2.08", "O -1.39 -3.56 0.18", "O -3.03 -0.50 0.17", "O 1.94 0.38 -2.14", "O 0.39 3.30 2.13", "Zn -3.01 -2.46 -0.21"], "next_state_found": {"method": "HSE06", "higher_by_eV": {"HSE06": 0.11}, "net_spin_μB": 0, "structure": "One F lies between the sites, with 2 In at 2.11 to 2.32 Å, 2 Zn at 2.12 to 2.69 Å, 1 F at 2.23 Å and 4 O at 2.45 to 2.62 Å. One F lies between the sites, with 2 In at 2.11 to 2.30 Å, 2 Zn at 2.13 to 2.70 Å, 1 F at 2.23 Å and 4 O at 2.45 to 2.62 Å. A 4-fold site of O is empty, 1.23 Å from the F and 1.23 Å from the F. Those two atoms are 2.23 Å apart."}}], "search": {"charges_tried": [-2, -1, 0, 1, 2], "r2SCAN_relaxations_in_the_small_cell": 278, "r2SCAN_relaxations_in_the_main_cell": 19, "HSE06_relaxations": 13}, "host_crystal": {"lattice": "relaxed in r²SCAN", "primitive_cell_Å": ["6.6339 0.0247 0.0277", "-1.6478 2.8541 0.0000", "1.6985 0.9806 8.6079"], "atoms_Å": ["Ga 1.6543 2.8578 0.0470", "In 1.6927 2.8800 5.5759", "Ga 0.0327 1.9216 2.4968", "O 1.6350 2.8467 2.2002", "O 0.0520 1.9327 0.3436", "O 6.6606 1.9428 4.4664", "O 5.0066 0.9878 6.7130", "Zn 1.6929 0.9774 8.5639", "In 5.0097 2.8923 5.5897", "Zn 3.3403 1.9285 2.5878", "O 5.0529 2.9173 2.3209", "O 3.2680 1.8868 0.2505", "O 3.3670 1.9440 4.5695", "O 1.6662 0.9620 6.5822"], "static_permittivity_in_r2SCAN_xx_yy_zz": [9.2, 9.1, 17.2], "supercells": {"small": {"atoms": 84, "nearest_image_Å": 9.9}, "main": {"atoms": 168, "nearest_image_Å": 13.2, "matrix": [[-2, -3, 1], [0, 3, -1], [-1, -3, -1]], "k_point": [0.147, 0.187, -0.292]}, "large": {"atoms": 336, "nearest_image_Å": 17.3}}}, "notes_on_the_results": {"notes_with_values_in_HSE06_unless_they_name_another_method": ["F_i(+1) is metastable: in r²SCAN the same atoms are 1.12 eV lower as another defect, which isn't counted and wasn't itself searched. There: One F lies 0.48 Å from a 4-fold site of O, with 1 Ga at 1.89 Å, 2 Zn at 2.05 to 2.41 Å and 1 O at 2.33 Å. One O lies 0.90 Å from a 4-fold site of O, with 1 O at 1.45 Å, 1 Ga at 1.86 Å and 1 Zn at 1.99 Å. Those two atoms are 2.33 Å apart. Of the host's other atoms, these have drawn apart: Ga–O from 1.89 to 2.67 Å.", "In r²SCAN, at some Fermi levels, the atoms of F_i are lower as another defect of charge +1, which isn't counted. There: One F lies 0.48 Å from a 4-fold site of O, with 1 Ga at 1.89 Å, 2 Zn at 2.05 to 2.41 Å and 1 O at 2.33 Å. One O lies 0.90 Å from a 4-fold site of O, with 1 O at 1.45 Å, 1 Ga at 1.86 Å and 1 Zn at 1.99 Å. Those two atoms are 2.33 Å apart. Of the host's other atoms, these have drawn apart: Ga–O from 1.89 to 2.67 Å."]}, "run_times": ["search of many r²SCAN relaxations, four at a time, in the small cell, 9 runs (84 to 85 atoms): 358 to 2,932 s each on 16 vCPUs (AMD EPYC).", "r²SCAN relaxation, in the main cell, 20 runs: 55 to 421 s each on 8 vCPUs (AMD EPYC, Intel Xeon).", "HSE06 band edges, in the primitive cell (14 atoms): 20 s on 32 vCPUs (AMD EPYC).", "r²SCAN band edges, in the primitive cell, 2 runs (14 atoms): 8 to 75 s each on 32 vCPUs (AMD EPYC).", "HSE06 relaxation, in the main cell, 14 runs: 7 to 28 s each on one H100.", "r²SCAN relaxation, in the large cell: 64 s on 32 vCPUs (AMD EPYC).", "r²SCAN relaxation, in the large cell, 3 runs: 7 to 14 s each on one H100.", "PBE0 relaxation, in the main cell, 4 runs: 6 to 19 s each on one H100.", "PBE0 band edges, in the primitive cell (14 atoms): 19 s on 32 vCPUs (AMD EPYC)."]}